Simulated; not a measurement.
{"formula": "CaAgSb2", "space_group": "P4/nmm", "property": "Bader charges", "method": {"name": "r²SCAN+rVV10, with Bader's analysis of the density", "program": "our DFT code", "known_error": "In our tests on over 100 crystals, our DFT code's and VASP's mean charges of an element differed by 0.01 e in the median, and by about 0.3 e at most, in perchlorates, where our DFT code's match a calculation with all the electrons."}, "notes": ["Sites are numbered by element in the order of the structure's list, and are given only where an element's atoms differ by 0.05 e or more.", "A Bader charge is not an oxidation state: in a salt it's usually smaller, and in an alloy it also counts how the atoms share the space.", "Our own script averages the atoms' charges, and gives any maximum of the density on a bond between two like atoms of a non-metal or metalloid to those atoms.", "Electrons between the atoms, as in an electride, count as an atom's unless the density has a maximum there.", "The values leave out spin–orbit coupling."], "structure": {"origin_choice": 2, "cell": {"a": 4.399, "c": 10.371}, "sites": [["Ca", "2c", 0.25, 0.25, 0.2556], ["Ag", "2a", 0.75, 0.25, 0], ["Sb", "2b", 0.75, 0.25, 0.5], ["Sb", "2c", 0.25, 0.25, 0.8279]], "relaxed_in": "r²SCAN+rVV10", "starting_structure": "a calculated one from the Alexandria database"}, "values": {"mean_charges_e": {"Ca": 1.39, "Ag": -0.23, "Sb": -0.58}, "charges_of_unlike_sites_e": {"Sb1": -0.51, "Sb2": -0.65}, "mean_basin_volumes_Å3": {"Ca": 14.3, "Ag": 20.9, "Sb": 32.6}}, "ground_state": {"method": "r²SCAN+rVV10", "program": "our DFT code", "energy_above_hull_meV_per_atom": 71, "magnetic_order": "none"}, "run_times": {"this_property": ["Our DFT code, r²SCAN+rVV10 single point with Bader charges (8 atoms, 432 k-points): 20 s on 4 vCPUs (AMD EPYC)."]}}